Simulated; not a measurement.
{"formula": "AgInTe2", "space_group": "I-42d", "property": "pair of antisites", "of": {"defect": "Ag and In on each other's sites", "charge": 0}, "method": {"name": "r²SCAN+rVV10 supercell, relaxed in a fixed cell", "program": "dft", "known_error": "It wasn't checked against measurement; in our tests larger cells changed it by up to 0.52 eV, and may change it by more where the two atoms aren't neighbours or leave their sites."}, "notes": ["Two nearby atoms of unlike elements, from among Ag, In and Te, were exchanged in a supercell of 64 atoms that repeats every 13.0 Å, and all atoms were relaxed in the fixed cell.", "Only the neutral defect was calculated, though in a crystal with a gap a charged one may cost less.", "The values leave out spin–orbit coupling.", "The remaining notes are on the crystal's structure and ground state.", "r²SCAN+rVV10 puts Cu's and Ag's filled d levels too high, so such a compound's gap is typically 0.6 to 1.1 eV too narrow, and can close.", "With spin–orbit coupling a gap in r²SCAN+rVV10 is usually too narrow, so it needn't be nearer the real one than the gap without."], "values": {"energy_to_exchange_two_nearby_atoms_eV": 0.84}, "structure": {"cell": {"a": 6.476, "c": 12.758}, "sites": [["Ag", "4a", 0, 0, 0], ["In", "4b", 0, 0, 0.5], ["Te", "8d", 0.2457, 0.25, 0.125]], "relaxed_in": "r²SCAN+rVV10", "starting_structure": "a measured one from the Crystallography Open Database"}, "ground_state": {"method": "r²SCAN+rVV10", "program": "dft", "energy_above_hull_meV_per_atom": 0, "magnetic_order": "none"}, "notes_on_the_results": {"notes": ["The cheapest pair is Ag–In (4.58 Å), whose exchange takes 0.84 eV.", "The mean distance to the atoms that were nearest to each site goes from 2.77 to 2.83 Å with In on Ag's site (4 Te) and from 2.81 to 2.75 Å with Ag on In's site (4 Te).", "The crystal's gap in r²SCAN+rVV10 is 0.56 eV, and the swap leaves no level deep in it, and no free electrons or holes.", "A learned potential (PET-OMat) gave DFT its first guesses, and found no other low minimum by pushing the atoms around this pair, leaving aside any in which it goes back. Also relaxed: Ag–In (4.55 Å), 0.01 eV higher. Further pairs were relaxed only with that potential, which puts Ag–Te (2.77 Å) and In–Te (2.81 Å) higher, though it can misrank them."]}, "run_times": {"this_property": ["The learned potential PET-OMat, relaxations of a supercell with an antisite pair (64 atoms, 4 defect positions): 43 s on 16 vCPUs (AMD EPYC).", "r²SCAN+rVV10 relaxation in a fixed cell, 3 runs (64 atoms, 9 k-points, 4 steps): 79 s to 1.7 min each on 16 vCPUs (AMD EPYC), summing to 4.6 min.", "r²SCAN+rVV10 single point, 6 runs (64 atoms): from 88 s (16 k-points) to 2.2 min (9 k-points, spin-polarised) on 16 vCPUs (AMD EPYC), summing to 11 min.", "r²SCAN+rVV10 single point (8 atoms, 72 k-points): 11 s on 4 vCPUs (AMD EPYC).", "Together these used 4.5 vCPU-hours.", "Its runs, timed or not, include those on the perfect crystal."]}}